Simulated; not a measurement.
{"property": "core-level binding energies and their shifts (XPS)", "surface": "Mo(110), with half a layer of O in threefold hollows (2×1)", "species": "SiMe3(OEt) (ethoxytrimethylsilane), after a reaction on the surface. It is split into C3H9Si (bonded to the surface's O) and C2H5O (bonded to the surface's Mo). Within the adsorbate 1 Si–O bond opened.", "structure_from": "r²SCAN+rVV10 in our DFT code relaxed it, after a search with a learned potential. That search was for the whole adsorbate and met this product on the way, so other products may lie lower, and the barrier to it wasn't calculated. In that functional it lies at -2.11 eV from the clean slab and the free adsorbate.", "series": ["Core levels of the products of the adsorption of trimethylsilyl compounds, Me3SiX, on Mo(110), with half a layer of O in threefold hollows (2×1), changing the group X", "Core levels of the products of the adsorption of SiMe3(OEt) on the metals, nitrides and oxides that meet in selective deposition, changing the surface"], "slab": "The slab was cut from the bulk crystal, with 4 atomic layers. The lowest 2 are held at the bulk's places. Here its cell has 64 Mo, 9 O, Si, 5 C and 14 H in all, on 1.12 nm², which makes 0.89 of the added species per nm². The pattern of O is borrowed from W(110).", "definition": "A binding energy is the energy that takes one electron out of that atom's core shell, with the other electrons relaxed and the nuclei held, as in the main line of an X-ray photoelectron spectrum (XPS). It counts from the Fermi level. For a shift from a gas, the clean face's work function is added. A shift is this line less the other, so that a positive one is a higher binding energy. Its initial-state part is the change in the depth of the shell's Kohn–Sham level without a hole, and its final-state part is the rest, which is negative where the hole is better screened. Satellites, multiplets and vibrations are left out.", "method": "Plane-wave PAW DFT in VASP 6.6.1, in r²SCAN, RPBE and PBEsol, all on that one structure, with a cutoff of 450 eV, real-space projectors, Gaussian smearing of 0.15 eV, a Γ-centred 3×3 mesh, and the Coulomb kernel cut off across the vacuum. The PAW files are Mo_sv, O, Si_GW, C and H. Each energy is the difference of two self-consistent total energies, with and without the hole (ΔSCF). The hole is spherical and has no spin, and the rest of the core is frozen. The runs have no spin. The electron goes to the Fermi level. Our own classical correction, for a charge and its mirror image with the calculated dipole, takes out the repulsion of the hole's periodic images. Charges are Bader's, from critic2, and count the hole's own. They're only a rough guide to a shift, since a hole makes its atom's basin swell, and the border between two atoms of one element moves easily. So a species' gain of Bader electrons overstates what the hole draws from the slab, most of all where its atom is bonded to the surface. A bond here is a distance within about 0.4 Å of the sum of two covalent radii. For H that is 0.3 Å, so a line's fragment may be named without an H that bridges to the surface.", "scale": "The calculation gives only differences, so each functional is made to match one measured line of each element, which no shift depends on: Si 2p3/2 at 107.1 eV in SiH4 gas (our estimate from the 107.3 eV that Ozaki et al., 2016 give for Si 2p, which we take for the doublet's centre); O 1s at 539.9 eV in H2O gas (as given by Ozaki et al., 2016); C 1s at 290.84 eV in CH4 gas (as given by Wang and Chong, 2025); Mo 3d5/2 at 227.9 eV from the Fermi level in molybdenum (as given by the X-Ray Data Booklet).", "known_errors": "Our lab check was on faces of metals, clean and with atoms or small molecules. r²SCAN missed 19 measured shifts of the substrate's own top atoms by 0.07 eV on average, or 20% of their mean size (RPBE by 0.06 eV and PBEsol by 0.06 eV), and by 0.1 at most, and had the right sign in 15 of the 15 of 0.2 eV or more. It missed 34 binding energies by 0.20 eV on average, or 0.05% (RPBE by 0.26 eV and PBEsol by 0.27 eV), and by 0.7 at most. In a change of those from one species or surface to another it missed by 0.29 eV, or 23% of the changes' mean size. That met our own marks. It had no case like this one, with such a species on this sort of substrate, so these values' errors may be larger. On the molecules by which we chose the PAW files, r²SCAN's shifts differed on average from those of all-electron PySCF, whose whole core relaxes, by 0.18 eV for Si (7%; 6 molecules; 0.11 eV in the final-state part alone), 0.03 eV for O (2%; 8 molecules; 0.05 eV in the final-state part alone), 0.05 eV for C (1%; 10 molecules; 0.03 eV in the final-state part alone) and 0.17 eV for Mo (3%; 4 molecules; 0.04 eV in the final-state part alone). In tests on Al, Cu or Ru, a line moved by 0.02 eV on average and 0.07 at most with the holes twice as far apart, at the same coverage (6 holes, in PBEsol); by 0.01 eV on average and 0.02 at most with a finer k-mesh (6 holes, in PBEsol); by 0.04 eV on average and 0.14 at most with a cutoff of 600 eV and exact projectors (6 holes, in r²SCAN). At the top of a tall species the holes' distance moved one by 0.11 eV. No thicker slab of a metal was tested. No shift of a surface species from a free molecule was checked against measurements, and such a one also has the error of the face's vacuum level. The lines are for this coverage, and include the field of the species in the other cells. In three PBEsol tests outside metals, a quarter of the coverage moved a line by 0.14 to 0.37 eV, or 14 to 27% of the species' change to the vacuum level. A line also depends on its structure: bonds 0.02 Å shorter moved one molecule's Hf 4f by 0.22 eV.", "substrate": {"about": "Its own lines are of a hole in a supercell of 64 atoms of the bulk crystal, at the slab's calculated lattice. The scales' crystals have lattices of their own, so even a pure metal's line can differ a little from the one that sets its scale.", "binding_energy_eV": {"Mo 3d5/2": {"r²SCAN": 227.9, "RPBE": 227.9, "PBEsol": 227.9}}, "clean_face's_work_function_eV": {"r²SCAN": 5.09, "RPBE": 4.9, "PBEsol": 5.16}, "work_function_with_the_species_in_r²SCAN_eV": 3.92}, "lines": [{"line": "Si 2p3/2", "atom": "Si1", "which_is": "Si in C3H9Si, bonded to 3 C, and to O of the surface", "atoms_like_it_with_itself": 1, "bond_lengths_ang": {"C": [1.86, 1.86, 1.87], "surface O": [1.71]}, "height_over_the_clean_face's_outermost_heavy_atom_ang": 2.0, "binding_energy_eV": {"r²SCAN": 101.11, "RPBE": 101.12, "PBEsol": 101.05}, "shifts": [{"from": "free SiMe3(OEt)'s Si bonded to O and 3 C", "eV": {"r²SCAN": -0.04, "RPBE": -0.13, "PBEsol": -0.02}, "initial-state_part_in_r²SCAN_eV": 1.74, "final-state_part_in_r²SCAN_eV": -1.78}], "in_r²SCAN": {"bader_charge_without_and_with_the_hole_e": [2.88, 2.2], "species'_gain_of_bader_electrons_with_the_hole": 0.44, "correction_for_the_hole's_images_already_included_eV": -0.11}}, {"line": "O 1s", "atom": "O2", "which_is": "O in C2H5O, bonded to C, and to 3 Mo of the surface", "atoms_like_it_with_itself": 1, "bond_lengths_ang": {"C": [1.45], "surface Mo": [2.11, 2.2, 2.22]}, "height_over_the_clean_face's_outermost_heavy_atom_ang": 0.3, "binding_energy_eV": {"r²SCAN": 531.93, "RPBE": 531.96, "PBEsol": 532.16}, "shifts": [{"from": "free SiMe3(OEt)'s O bonded to C and Si", "eV": {"r²SCAN": -0.32, "RPBE": -0.39, "PBEsol": -0.12}, "initial-state_part_in_r²SCAN_eV": 3.03, "final-state_part_in_r²SCAN_eV": -3.35}], "in_r²SCAN": {"bader_charge_without_and_with_the_hole_e": [-1.16, -0.75], "species'_gain_of_bader_electrons_with_the_hole": 0.49, "correction_for_the_hole's_images_already_included_eV": -0.01}}, {"line": "C 1s", "atom": "C3", "which_is": "C in C2H5O, bonded to 2 H, O and C", "atoms_like_it_with_itself": 1, "bond_lengths_ang": {"H": [1.09, 1.09], "O": [1.45], "C": [1.51]}, "height_over_the_clean_face's_outermost_heavy_atom_ang": 1.7, "binding_energy_eV": {"r²SCAN": 286.22, "RPBE": 286.18, "PBEsol": 286.17}, "shifts": [{"from": "free SiMe3(OEt)'s C bonded to 2 H, O and C", "eV": {"r²SCAN": -0.72, "RPBE": -0.83, "PBEsol": -0.69}, "initial-state_part_in_r²SCAN_eV": 1.52, "final-state_part_in_r²SCAN_eV": -2.24}], "in_r²SCAN": {"bader_charge_without_and_with_the_hole_e": [0.4, -0.66], "species'_gain_of_bader_electrons_with_the_hole": 0.43, "correction_for_the_hole's_images_already_included_eV": -0.06}}, {"line": "C 1s", "atom": "C4", "which_is": "C in C3H9Si, bonded to 3 H and Si", "atoms_like_it_with_itself": 3, "bond_lengths_ang": {"H": [1.09, 1.09, 1.1], "Si": [1.86]}, "height_over_the_clean_face's_outermost_heavy_atom_ang": 2.3, "binding_energy_eV": {"r²SCAN": 284.14, "RPBE": 284.23, "PBEsol": 284.14}, "shifts": [{"from": "free SiMe3(OEt)'s C bonded to 3 H and Si", "eV": {"r²SCAN": -0.53, "RPBE": -0.6, "PBEsol": -0.52}, "initial-state_part_in_r²SCAN_eV": 1.27, "final-state_part_in_r²SCAN_eV": -1.8}], "in_r²SCAN": {"bader_charge_without_and_with_the_hole_e": [-0.75, -1.43], "species'_gain_of_bader_electrons_with_the_hole": 0.26, "range_of_the_like_atoms'_initial-state_shifts_from_this_one_eV": [-0.01, 0.08], "correction_for_the_hole's_images_already_included_eV": -0.13}}, {"line": "C 1s", "atom": "C5", "which_is": "C in C2H5O, bonded to 3 H and C", "atoms_like_it_with_itself": 1, "bond_lengths_ang": {"H": [1.09, 1.09, 1.09], "C": [1.51]}, "height_over_the_clean_face's_outermost_heavy_atom_ang": 2.2, "binding_energy_eV": {"r²SCAN": 284.99, "RPBE": 285.05, "PBEsol": 284.96}, "shifts": [{"from": "free SiMe3(OEt)'s C bonded to 3 H and C", "eV": {"r²SCAN": -0.43, "RPBE": -0.52, "PBEsol": -0.42}, "initial-state_part_in_r²SCAN_eV": 1.44, "final-state_part_in_r²SCAN_eV": -1.87}], "in_r²SCAN": {"bader_charge_without_and_with_the_hole_e": [0.0, -1.16], "species'_gain_of_bader_electrons_with_the_hole": 0.31, "correction_for_the_hole's_images_already_included_eV": -0.12}}, {"line": "Mo 3d5/2", "atom": "Mo6", "which_is": "surface Mo bonded to 2 O and 10 Mo, and to O of the species", "atoms_like_it_with_itself": 1, "bond_lengths_ang": {"O": [2.03, 2.25], "Mo": "2.67 to 3.18", "species O": [2.22]}, "height_over_the_clean_face's_outermost_heavy_atom_ang": -1.1, "binding_energy_eV": {"r²SCAN": 228.35, "RPBE": 228.31, "PBEsol": 228.32}, "shifts": [{"from": "the substrate's own line", "eV": {"r²SCAN": 0.46, "RPBE": 0.41, "PBEsol": 0.42}, "initial-state_part_in_r²SCAN_eV": 0.61, "final-state_part_in_r²SCAN_eV": -0.15}], "in_r²SCAN": {"bader_charge_without_and_with_the_hole_e": [0.69, 0.25], "correction_for_the_hole's_images_already_included_eV": 0.0}}, {"line": "O 1s", "atom": "O7", "which_is": "surface O bonded to 3 Mo, and to Si of the species", "atoms_like_it_with_itself": 1, "bond_lengths_ang": {"Mo": [2.14, 2.22, 2.25], "species Si": [1.71]}, "height_over_the_clean_face's_outermost_heavy_atom_ang": 0.3, "binding_energy_eV": {"r²SCAN": 531.44, "RPBE": 531.44, "PBEsol": 531.64}, "in_r²SCAN": {"bader_charge_without_and_with_the_hole_e": [-1.43, -0.91], "correction_for_the_hole's_images_already_included_eV": -0.02}}, {"line": "Mo 3d5/2", "atom": "Mo8", "which_is": "surface Mo bonded to O and 10 Mo, and to O of the species", "atoms_like_it_with_itself": 2, "bond_lengths_ang": {"O": [2.08], "Mo": "2.60 to 3.23", "species O": [2.2]}, "height_over_the_clean_face's_outermost_heavy_atom_ang": -1.1, "binding_energy_eV": {"r²SCAN": 228.15, "RPBE": 228.1, "PBEsol": 228.11}, "shifts": [{"from": "the substrate's own line", "eV": {"r²SCAN": 0.26, "RPBE": 0.21, "PBEsol": 0.21}, "initial-state_part_in_r²SCAN_eV": 0.4, "final-state_part_in_r²SCAN_eV": -0.14}], "in_r²SCAN": {"bader_charge_without_and_with_the_hole_e": [0.56, 0.12], "correction_for_the_hole's_images_already_included_eV": 0.0}}], "agreement_of_the_functionals": {"shifts_whose_sign_they_agree_on": 6, "shifts_whose_sign_they_disagree_on": 0, "other_shifts_within_0.1_eV_of_zero_in_one_or_more": 1, "their_mean_span": "0.11 eV, or 29% of the shifts' mean size"}, "clean_face's_top_atoms'_binding_energies_in_r²SCAN_eV": ["O bonded to 3 Mo, 0.0 Å deep: 530.12", "Mo bonded to 2 O and 10 Mo, 1.1 Å deep: 228.29", "Mo bonded to O and 10 Mo, 1.2 Å deep: 228.05", "Mo bonded to 14 Mo, 3.4 Å deep: 228.01"], "structure": {"about": "In Å, with z along the outward normal. The atoms with lines are numbered, and the rest of the species and the slab's nearest atoms follow.", "cell_ang": [[10.891, 0.0, 0.0], [-3.63, 10.268, 0.0], [0.0, 0.0, 22.0]], "atoms": ["Si1 0.00 0.00 0.00", "O2 2.10 3.09 -1.69", "C3 2.29 3.24 -0.26", "C4 -1.14 -1.44 0.28", "C5 1.53 4.44 0.27", "Mo6 0.65 2.07 -3.02", "O7 0.17 0.33 -1.67", "Mo8 2.30 4.76 -3.12", "C 1.70 -0.38 0.67", "H 1.94 -1.43 0.49", "H 2.49 0.21 0.22", "H 1.73 -0.22 1.75", "H -0.75 -2.38 -0.10", "H -2.14 -1.28 -0.14", "H -1.27 -1.56 1.37", "C -0.80 1.48 0.79", "H -0.27 2.42 0.64", "H -1.81 1.62 0.39", "H -0.90 1.30 1.86", "H 1.95 5.36 -0.13", "H 0.47 4.38 0.02", "H 1.63 4.47 1.36", "H 3.37 3.34 -0.10", "H 1.95 2.31 0.21", "O -0.77 3.04 -1.94", "O 3.82 5.55 -1.94", "Mo 3.32 2.09 -3.09", "Mo 1.56 -0.50 -3.06", "Mo -1.28 -0.36 -3.19", "O 4.77 2.96 -1.94", "O 8.31 8.12 -1.96", "Mo -0.31 4.65 -3.12", "Mo 1.46 7.24 -3.15", "Mo 1.56 3.38 -5.32", "Mo 3.38 5.95 -5.30", "Mo -0.26 0.79 -5.31", "Mo -2.15 2.17 -3.16", "Mo 5.20 4.60 -3.09", "Mo 0.63 5.94 -5.36", "O 2.85 8.11 -1.97", "Mo 4.30 7.15 -3.09", "Mo 6.89 7.30 -3.16", "O -1.69 5.59 -1.96", "Mo -1.16 3.36 -5.30", "Mo 2.44 0.81 -5.33", "Mo 4.27 3.37 -5.27", "Mo -3.84 -0.54 -3.09"]}, "run_times": ["the ground state of a slab in VASP, in PBEsol and then RPBE and then r²SCAN (93 atoms): 2,909 s on 16 vCPUs (AMD EPYC).", "a core hole of a slab in VASP, in PBEsol and then RPBE and then r²SCAN, 8 runs (93 atoms): 2,491 to 6,830 s each on 16 vCPUs (AMD EPYC, Intel Xeon)."]}